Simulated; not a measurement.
{"formula": "InIrS", "space_group": "Pmn2_1", "property": "band gap under pressure", "method": {"name": "r²SCAN, from cells of slightly less and more volume with the shape and atoms relaxed, at 0 K", "program": "dft", "known_error": "In our tests of r²SCAN on nine mostly stiff crystals without moments, the gap's dE/d ln V was on average 1.0 eV from the measured one and its dE/dP 7 meV per GPa, though a soft crystal's error per GPa can be many times that."}, "notes": ["The slopes leave out spin–orbit coupling, which can change them."], "caution": "Some of these results are doubtful; see the notes after them.", "structure": {"cell": {"a": 8.983, "b": 6.479, "c": 5.708}, "sites": [["In", "2a", 0, 0.0972, 0], ["In", "4b", 0.164, 0.5953, 0.1835], ["Ir", "2a", 0, 0.7424, 0.8012], ["Ir", "4b", 0.1668, 0.2253, 0.3658], ["S", "2a", 0, 0.3541, 0.647], ["S", "4b", 0.1782, 0.8683, 0.5438]], "relaxed_in": "r²SCAN", "starting_structure": "a calculated one from the Alexandria database"}, "values": {"gap_slope_with_pressure_meV_per_GPa": 5.3, "gap_slope_with_log_volume_eV": -0.61, "least_direct_gap_slope_with_log_volume_eV": -0.7, "hydrostatic_bulk_modulus_GPa": 115}, "ground_state": {"method": "r²SCAN", "program": "dft", "energy_above_hull_meV_per_atom": 42, "band_gap_eV": 0.39, "band_gap_with_spin_orbit_eV": 0.34, "magnetic_order": "none"}, "notes_on_the_results": {"notes": ["With 1% less and more volume (steps of 0.01 in ln V), and the shape and atoms relaxed, the pressure changes by +1.19 and −1.11 GPa, which is a bulk modulus of 115 GPa. Each 1% of volume changes a by 0.38%, b by 0.39% and c by 0.23%.", "The r²SCAN gap changes by +6 meV when squeezed and by −6 meV when stretched, so dE/d ln V is −0.61 eV and dE/dP is 5.3 meV per GPa.", "The least direct gap changes by +6 meV when squeezed and by −8 meV when stretched, so its dE/d ln V is −0.70 eV and its dE/dP is 6.1 meV per GPa.", "A slope of under 1 eV in the volume is within the method's error, so even its sign is unsure.", "The remaining notes are on the crystal's structure and ground state.", "In r²SCAN, a gap as narrow as this crystal's is often half the real one, or less."]}, "run_times": {"this_property": ["r²SCAN relaxation in a fixed cell, 6 runs (18 atoms, 120 k-points): from 12 s (1 step) to 99 s (5 steps) on 16 vCPUs, summing to 4.2 min.", "r²SCAN single point with band energies, 3 runs (18 atoms, 72 k-points, bands at 48 k-points): 11 to 16 s each on 16 vCPUs (AMD EPYC), summing to 43 s.", "Together these used 79 vCPU-minutes."]}}